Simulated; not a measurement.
{"series": "Ions by the loss of X from SnCl2X2, in the gas", "what_changes": "the ligand X", "about": "These values are gathered from the members' own records, and the series may have further members that aren't given here. A pair of members is compared in the methods that have both. The methods disagree on it if two put it in opposite orders, each by more than any stated margin, and it's otherwise too close to tell if one is within that margin. Signs are counted likewise. A percentage is null where the mean size is within the margin. Agreement between methods doesn't show that they're right.", "quantities": [{"quantity": "the threshold at 0 K of dissociative attachment, with the electron on what is lost, in eV", "methods_and_checks": ["A threshold is the least energy that an electron has to bring for the parts at rest, with no barrier or resonance calculated, and a negative one means that the step gives out energy. Single points in PySCF, in a triple-zeta basis with diffuse functions (quadruple zeta for CCSD(T)), on ωB97X-D3(BJ) structures, with a shared spin–orbit shift and, unless the value is vertical, zero-point energy. A member may never have been made. Each ion has the lowest form that any start reached. Other isomers weren't searched for, and may lie lower. Thresholds of attachment aren't checked against measurements."], "members": [{"member": "e⁻ + SnH2Cl2 → SnHCl2 + H⁻ (X = H)", "ωB97M-V": 2.27, "PBE0-D3(BJ)": 2.32, "r²SCAN-D4": 2.2, "B2GP-PLYP-D3(BJ)": 2.44, "CCSD(T)": 2.36}, {"member": "e⁻ + SnMe2Cl2 → SnMeCl2 + CH3⁻ (X = Me)", "ωB97M-V": 2.87, "PBE0-D3(BJ)": 2.88, "r²SCAN-D4": 2.73, "B2GP-PLYP-D3(BJ)": 2.9, "CCSD(T)": 2.9}, {"member": "e⁻ + SnEt2Cl2 → SnEtCl2 + C2H5⁻ (X = Et)", "ωB97M-V": 2.95, "PBE0-D3(BJ)": 2.95, "r²SCAN-D4": 2.79, "B2GP-PLYP-D3(BJ)": 3.0, "CCSD(T)": 3.01}, {"member": "e⁻ + SnF2Cl2 → SnFCl2 + F⁻ (X = F)", "ωB97M-V": 1.25, "PBE0-D3(BJ)": 1.2, "r²SCAN-D4": 1.23, "B2GP-PLYP-D3(BJ)": 1.19, "CCSD(T)": 1.37}, {"member": "e⁻ + SnCl2Br2 → SnCl2Br + Br⁻ (X = Br)", "ωB97M-V": -0.3, "PBE0-D3(BJ)": -0.31, "r²SCAN-D4": -0.39, "B2GP-PLYP-D3(BJ)": -0.26, "CCSD(T)": -0.24}, {"member": "e⁻ + SnCl2I2 → SnCl2I + I⁻ (X = I)", "ωB97M-V": -0.65, "PBE0-D3(BJ)": -0.62, "r²SCAN-D4": -0.74, "B2GP-PLYP-D3(BJ)": -0.53, "CCSD(T)": -0.58}, {"member": "e⁻ + SnCl2(NH2)2 → SnCl2(NH2) + NH2⁻ (X = NH2, amido)", "ωB97M-V": 2.38, "PBE0-D3(BJ)": 2.35, "r²SCAN-D4": 2.21, "B2GP-PLYP-D3(BJ)": 2.35, "CCSD(T)": 2.4}, {"member": "e⁻ + SnCl2(NMe2)2 → SnCl2(NMe2) + NMe2⁻ (X = NMe2, dimethylamido)", "ωB97M-V": 1.67, "PBE0-D3(BJ)": 1.55, "r²SCAN-D4": 1.32, "B2GP-PLYP-D3(BJ)": 1.71}, {"member": "e⁻ + SnCl2(OH)2 → SnCl2(OH) + OH⁻ (X = OH, hydroxo)", "ωB97M-V": 1.93, "PBE0-D3(BJ)": 1.91, "r²SCAN-D4": 1.86, "B2GP-PLYP-D3(BJ)": 1.88, "CCSD(T)": 2.0}], "agreement": {"margin": 0.05, "all methods": {"on_each_member's_sign": {"agree": 9, "disagree": 0}, "on_each_pair's_order": {"agree": 35, "disagree": 1}}, "PBE0-D3(BJ) against ωB97M-V": {"on_each_member's_sign": {"agree": 9, "disagree": 0}, "on_each_pair's_order": {"agree": 35, "disagree": 0, "too_close_to_tell": 1}, "mean_difference": -0.0156, "mean_absolute_difference_as_percent_of_the_mean_size": 2.0, "mean_absolute_difference_in_changes_between_members_as_percent_of_their_mean_size": 3.8}, "r²SCAN-D4 against ωB97M-V": {"on_each_member's_sign": {"agree": 9, "disagree": 0}, "on_each_pair's_order": {"agree": 35, "disagree": 0, "too_close_to_tell": 1}, "mean_difference": -0.129, "mean_absolute_difference_as_percent_of_the_mean_size": 7.1, "mean_absolute_difference_in_changes_between_members_as_percent_of_their_mean_size": 6.9}, "B2GP-PLYP-D3(BJ) against ωB97M-V": {"on_each_member's_sign": {"agree": 9, "disagree": 0}, "on_each_pair's_order": {"agree": 35, "disagree": 1}, "mean_difference": 0.0344, "mean_absolute_difference_as_percent_of_the_mean_size": 3.6, "mean_absolute_difference_in_changes_between_members_as_percent_of_their_mean_size": 6.0}, "CCSD(T) against ωB97M-V": {"on_each_member's_sign": {"agree": 8, "disagree": 0}, "on_each_pair's_order": {"agree": 27, "disagree": 0, "too_close_to_tell": 1}, "mean_difference": 0.065, "mean_absolute_difference_as_percent_of_the_mean_size": 3.6, "mean_absolute_difference_in_changes_between_members_as_percent_of_their_mean_size": 2.3}}}, {"quantity": "the threshold at 0 K of dissociative ionisation, in eV", "methods_and_checks": ["A threshold is the least energy that an electron has to bring for the parts at rest, with no barrier or resonance calculated, and a negative one means that the step gives out energy. Single points in PySCF, in a triple-zeta basis with diffuse functions (quadruple zeta for CCSD(T)), on ωB97X-D3(BJ) structures, with a shared spin–orbit shift and, unless the value is vertical, zero-point energy. A member may never have been made. Each ion has the lowest form that any start reached. Other isomers weren't searched for, and may lie lower. The check that follows covers only the members that are marked as within it. On 16 measured thresholds of dissociative ionisation (of halomethanes, three hydrides and three carbonyls), ωB97M-V is off by a mean of 0.25 eV (2.1%), which passes the limit of 3% that was set beforehand, as do its trends."], "members": [{"member": "e⁻ + SnH2Cl2 → SnHCl2⁺ + H + 2 e⁻ (X = H)", "ωB97M-V": 11.25, "PBE0-D3(BJ)": 11.14, "r²SCAN-D4": 11.21, "B2GP-PLYP-D3(BJ)": 11.16, "CCSD(T)": 11.28}, {"member": "e⁻ + SnMe2Cl2 → SnMeCl2⁺ + CH3 + 2 e⁻ (X = Me)", "ωB97M-V": 10.7, "PBE0-D3(BJ)": 10.59, "r²SCAN-D4": 10.48, "B2GP-PLYP-D3(BJ)": 10.62, "CCSD(T)": 10.73}, {"member": "e⁻ + SnEt2Cl2 → SnEtCl2⁺ + C2H5 + 2 e⁻ (X = Et)", "ωB97M-V": 10.37, "PBE0-D3(BJ)": 10.22, "r²SCAN-D4": 10.09, "B2GP-PLYP-D3(BJ)": 10.31, "CCSD(T)": 10.45}, {"member": "e⁻ + SnF2Cl2 → SnFCl2⁺ + F + 2 e⁻ (X = F)", "ωB97M-V": 13.63, "PBE0-D3(BJ)": 13.49, "r²SCAN-D4": 13.67, "B2GP-PLYP-D3(BJ)": 13.6, "CCSD(T)": 13.73}, {"member": "e⁻ + SnCl2Br2 → SnCl2Br⁺ + Br + 2 e⁻ (X = Br)", "ωB97M-V": 11.45, "PBE0-D3(BJ)": 11.49, "r²SCAN-D4": 11.56, "B2GP-PLYP-D3(BJ)": 11.49, "CCSD(T)": 11.51}, {"member": "e⁻ + SnCl2I2 → SnCl2I⁺ + I + 2 e⁻ (X = I)", "ωB97M-V": 10.58, "PBE0-D3(BJ)": 10.65, "r²SCAN-D4": 10.64, "B2GP-PLYP-D3(BJ)": 10.65, "CCSD(T)": 10.6}, {"member": "e⁻ + SnCl2(NH2)2 → SnCl2(NH2)⁺ + NH2 + 2 e⁻ (X = NH2, amido)", "ωB97M-V": 11.04, "PBE0-D3(BJ)": 10.93, "r²SCAN-D4": 10.9, "B2GP-PLYP-D3(BJ)": 11.0, "CCSD(T)": 11.1}, {"member": "e⁻ + SnCl2(NMe2)2 → SnCl2(NMe2)⁺ (rearranged) + NMe2 + 2 e⁻ (X = NMe2, dimethylamido)", "note": "SnCl2(NMe2)⁺ has 1 new Cl–N contact at a bonding distance (1.75 Å). So this value isn't comparable with an intact ion's. In ωB97M-V the form found of SnCl2(NMe2)⁺ lies 1.09 eV above SnCl2 and NMe2⁺ (rearranged), so it's at best metastable, and a loose complex of those would be lower.", "ωB97M-V": 10.01, "PBE0-D3(BJ)": 9.91, "r²SCAN-D4": 9.86, "B2GP-PLYP-D3(BJ)": 10.01}, {"member": "e⁻ + SnCl2(OH)2 → SnCl2(OH)⁺ + OH + 2 e⁻ (X = OH, hydroxo)", "ωB97M-V": 12.13, "PBE0-D3(BJ)": 12.0, "r²SCAN-D4": 12.06, "B2GP-PLYP-D3(BJ)": 12.1, "CCSD(T)": 12.23}], "agreement": {"margin": 0.05, "all methods": {"on_each_member's_sign": {"agree": 9, "disagree": 0}, "on_each_pair's_order": {"agree": 35, "disagree": 1}}, "PBE0-D3(BJ) against ωB97M-V": {"on_each_member's_sign": {"agree": 9, "disagree": 0}, "on_each_pair's_order": {"agree": 35, "disagree": 1}, "mean_difference": -0.0822, "mean_absolute_difference_as_percent_of_the_mean_size": 0.9, "mean_absolute_difference_in_changes_between_members_as_percent_of_their_mean_size": 6.7}, "r²SCAN-D4 against ωB97M-V": {"on_each_member's_sign": {"agree": 9, "disagree": 0}, "on_each_pair's_order": {"agree": 35, "disagree": 1}, "mean_difference": -0.0767, "mean_absolute_difference_as_percent_of_the_mean_size": 1.1, "mean_absolute_difference_in_changes_between_members_as_percent_of_their_mean_size": 13.1}, "B2GP-PLYP-D3(BJ) against ωB97M-V": {"on_each_member's_sign": {"agree": 9, "disagree": 0}, "on_each_pair's_order": {"agree": 35, "disagree": 0, "too_close_to_tell": 1}, "mean_difference": -0.0244, "mean_absolute_difference_as_percent_of_the_mean_size": 0.4, "mean_absolute_difference_in_changes_between_members_as_percent_of_their_mean_size": 5.1}, "CCSD(T) against ωB97M-V": {"on_each_member's_sign": {"agree": 8, "disagree": 0}, "on_each_pair's_order": {"agree": 28, "disagree": 0}, "mean_difference": 0.06, "mean_absolute_difference_as_percent_of_the_mean_size": 0.5, "mean_absolute_difference_in_changes_between_members_as_percent_of_their_mean_size": 3.2}}}, {"quantity": "the threshold at 0 K of dissociative attachment, with the electron on what remains, in eV", "methods_and_checks": ["A threshold is the least energy that an electron has to bring for the parts at rest, with no barrier or resonance calculated, and a negative one means that the step gives out energy. Single points in PySCF, in a triple-zeta basis with diffuse functions (quadruple zeta for CCSD(T)), on ωB97X-D3(BJ) structures, with a shared spin–orbit shift and, unless the value is vertical, zero-point energy. A member may never have been made. Each ion has the lowest form that any start reached. Other isomers weren't searched for, and may lie lower. Thresholds of attachment aren't checked against measurements."], "members": [{"member": "e⁻ + SnH2Cl2 → SnHCl2⁻ + H (X = H)", "ωB97M-V": -0.21, "PBE0-D3(BJ)": -0.26, "r²SCAN-D4": -0.26, "B2GP-PLYP-D3(BJ)": -0.32, "CCSD(T)": -0.21}, {"member": "e⁻ + SnMe2Cl2 → SnMeCl2⁻ + CH3 (X = Me)", "ωB97M-V": -0.21, "PBE0-D3(BJ)": -0.21, "r²SCAN-D4": -0.4, "B2GP-PLYP-D3(BJ)": -0.29, "CCSD(T)": -0.22}, {"member": "e⁻ + SnEt2Cl2 → SnEtCl2⁻ + C2H5 (X = Et)", "ωB97M-V": -0.37, "PBE0-D3(BJ)": -0.38, "r²SCAN-D4": -0.57, "B2GP-PLYP-D3(BJ)": -0.4, "CCSD(T)": -0.33}, {"member": "e⁻ + SnF2Cl2 → SnFCl2⁻ + F (X = F)", "ωB97M-V": 0.48, "PBE0-D3(BJ)": 0.42, "r²SCAN-D4": 0.55, "B2GP-PLYP-D3(BJ)": 0.4, "CCSD(T)": 0.57}, {"member": "e⁻ + SnCl2Br2 → SnCl2Br⁻ + Br (X = Br)", "ωB97M-V": -1.13, "PBE0-D3(BJ)": -1.01, "r²SCAN-D4": -1.01, "B2GP-PLYP-D3(BJ)": -1.12, "CCSD(T)": -1.08}, {"member": "e⁻ + SnCl2I2 → SnCl2I⁻ + I (X = I)", "ωB97M-V": -1.73, "PBE0-D3(BJ)": -1.57, "r²SCAN-D4": -1.63, "B2GP-PLYP-D3(BJ)": -1.64, "CCSD(T)": -1.68}, {"member": "e⁻ + SnCl2(NH2)2 → SnCl2(NH2)⁻ + NH2 (X = NH2, amido)", "ωB97M-V": -0.36, "PBE0-D3(BJ)": -0.39, "r²SCAN-D4": -0.5, "B2GP-PLYP-D3(BJ)": -0.43, "CCSD(T)": -0.33}, {"member": "e⁻ + SnCl2(NMe2)2 → SnCl2(NMe2)⁻ + NMe2 (X = NMe2, dimethylamido)", "ωB97M-V": -0.99, "PBE0-D3(BJ)": -1.02, "r²SCAN-D4": -1.17, "B2GP-PLYP-D3(BJ)": -0.95}, {"member": "e⁻ + SnCl2(OH)2 → SnCl2(OH)⁻ + OH (X = OH, hydroxo)", "ωB97M-V": -0.18, "PBE0-D3(BJ)": -0.21, "r²SCAN-D4": -0.2, "B2GP-PLYP-D3(BJ)": -0.23, "CCSD(T)": -0.09}], "agreement": {"margin": 0.05, "all methods": {"on_each_member's_sign": {"agree": 9, "disagree": 0}, "on_each_pair's_order": {"agree": 31, "disagree": 1, "too_close_to_tell": 4}}, "PBE0-D3(BJ) against ωB97M-V": {"on_each_member's_sign": {"agree": 9, "disagree": 0}, "on_each_pair's_order": {"agree": 31, "disagree": 0, "too_close_to_tell": 5}, "mean_difference": 0.00778, "mean_absolute_difference_as_percent_of_the_mean_size": 8.7, "mean_absolute_difference_in_changes_between_members_as_percent_of_their_mean_size": 11.0}, "r²SCAN-D4 against ωB97M-V": {"on_each_member's_sign": {"agree": 9, "disagree": 0}, "on_each_pair's_order": {"agree": 31, "disagree": 1, "too_close_to_tell": 4}, "mean_difference": -0.0544, "mean_absolute_difference_as_percent_of_the_mean_size": 18.9, "mean_absolute_difference_in_changes_between_members_as_percent_of_their_mean_size": 20.7}, "B2GP-PLYP-D3(BJ) against ωB97M-V": {"on_each_member's_sign": {"agree": 9, "disagree": 0}, "on_each_pair's_order": {"agree": 32, "disagree": 0, "too_close_to_tell": 4}, "mean_difference": -0.0311, "mean_absolute_difference_as_percent_of_the_mean_size": 9.9, "mean_absolute_difference_in_changes_between_members_as_percent_of_their_mean_size": 10.3}, "CCSD(T) against ωB97M-V": {"on_each_member's_sign": {"agree": 8, "disagree": 0}, "on_each_pair's_order": {"agree": 24, "disagree": 0, "too_close_to_tell": 4}, "mean_difference": 0.0425, "mean_absolute_difference_as_percent_of_the_mean_size": 7.7, "mean_absolute_difference_in_changes_between_members_as_percent_of_their_mean_size": 5.9}}}]}